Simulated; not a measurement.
{"formula": "Hf2In2C", "space_group": "R-3m", "property": "electric field gradients and quadrupole couplings", "method": {"name": "r²SCAN", "program": "dft", "known_error": "In our tests on 74 crystals, 83 quadrupole couplings of various elements lay typically 10% from the measured ones, and within 25% four times in five, though small ones can be far off."}, "notes": ["The gradients are for atoms at rest. Vzz is the tensor's principal value of largest size. A coupling is the size of eQVzz/h, for the isotope's tabulated quadrupole moment Q (Stone, IAEA, INDC(NDS)-0833, 2021).", "Spin–orbit coupling is left out, which can move the gradients at and beside Hf and In. In our tests it moved some heavy elements' by next to nothing, and Bi's in Bi₂Se₃ by over half."], "caution": "Some of these results are doubtful; see the notes after them.", "values": {"sites": {"Hf": {"Vzz_1e21_V_per_m2": 9.62, "asymmetry": 0.0, "isotope": "177Hf", "quadrupole_coupling_size_MHz": 784, "highest_NQR_line_MHz": 168}, "In": {"Vzz_1e21_V_per_m2": -22.9, "asymmetry": 0.0, "Vzz_axis": "along c (towards a neighbouring In)", "isotope": "115In", "quadrupole_coupling_size_MHz": 428, "highest_NQR_line_MHz": 71.3}, "C": {"Vzz_1e21_V_per_m2": 0.19, "asymmetry": 0.0}}}, "structure": {"cell": {"a": 3.331, "c": 30.341}, "sites": [["Hf", "6c", 0, 0, 0.2935], ["In", "6c", 0, 0, 0.4539], ["C", "3a", 0, 0, 0]], "relaxed_in": "r²SCAN", "starting_structure": "a calculated one from the Alexandria database"}, "ground_state": {"method": "r²SCAN", "program": "dft", "energy_above_hull_meV_per_atom": 34, "magnetic_order": "none"}, "notes_on_the_results": {"notes": ["By Löwdin's projections, In's p orbital along the axis of Vzz holds 0.89 electrons, and the two across it 0.59 each on average. These counts move charge from anions to cations, so they compare only between sites with like neighbours, and to about 0.03 electron. In our tests such counts followed large changes of a gradient, but not always those of about 10%.", "At Hf and C, a coarser mesh of k-points may change the gradient by up to a quarter, or by 0.04 × 10²¹ V/m² where it is small."]}, "run_times": {"this_property": ["r²SCAN single point with electric field gradients (5 atoms, 4,563 k-points): 18 s on 16 vCPUs (Intel Xeon).", "r²SCAN single point with electric field gradients (5 atoms, 2,000 k-points): 30 s on 4 vCPUs (Intel Xeon).", "r²SCAN single point (5 atoms, 1,024 k-points): 37 s on 4 vCPUs (Intel Xeon).", "Together these used 9.3 vCPU-minutes."]}}